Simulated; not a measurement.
{"formula": "CoOF3", "space_group": "C2/m", "property": "Bader charges", "method": {"name": "r²SCAN+U+rVV10 (U = 2.3 eV on Co), with Bader's analysis of the density", "program": "our DFT code", "known_error": "In our tests on over 100 crystals, our DFT code's and VASP's mean charges of an element differed by 0.01 e in the median, and by about 0.3 e at most, in perchlorates, where our DFT code's match a calculation with all the electrons."}, "notes": ["A Bader charge is not an oxidation state: in a salt it's usually smaller, and in an alloy it also counts how the atoms share the space.", "Our own script averages the atoms' charges, and gives any maximum of the density on a bond between two like atoms of a non-metal or metalloid to those atoms.", "The remaining notes are on the crystal's structure and ground state.", "A non-collinear magnetic order, of which none was calculated, may be lower.", "In our tests on five chlorides and bromides, the gap in r²SCAN with a U was up to 1.5 eV too narrow. We have tested no fluoride, whose gap may be several eV too narrow.", "r²SCAN+U+rVV10 can choose the wrong magnetic order, or give one to a crystal that really has none."], "caution": "The crystal's structure or ground state is in some doubt; see the notes after the results.", "values": {"mean_charges_e": {"Co": 1.94, "O": 0.01, "F": -0.65}, "mean_basin_volumes_Å3": {"Co": 7.7, "O": 12.1, "F": 12.8}}, "structure": {"cell": {"a": 9.242, "b": 5.518, "c": 4.82, "beta": 108.19}, "sites": [["Co", "4i", 0.1682, 0, 0.493], ["O", "4i", 0.4507, 0, 0.3834], ["F", "4i", 0.0485, 0, 0.7512], ["F", "8j", 0.1911, 0.2647, 0.2537]], "relaxed_in": "r²SCAN+U+rVV10 (U = 2.3 eV on Co)", "starting_structure": "a calculated one from the Alexandria database"}, "ground_state": {"method": "r²SCAN+U+rVV10", "program": "our DFT code", "energy_above_hull_meV_per_atom": 138, "magnetic_order": "antiferromagnetic", "kind_of_order_is_decided_in_this_method": false}, "notes_on_the_results": {"notes": ["The remaining notes are on the crystal's structure and ground state.", "The crystal holds O₂ or O₃ units that are hardly reduced. They gain from oxygen's fitted energy without having reacted, so it looks more stable than it is."]}, "run_times": {"this_property": ["Our DFT code, r²SCAN+U+rVV10 single point with Bader charges (20 atoms, 168 k-points, spin-polarised): 51 s on 16 vCPUs (AMD EPYC)."]}}